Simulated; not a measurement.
{"formula": "HfAgZn11", "space_group": "C2/m", "property": "relaxed structure and formation energy", "method": {"name": "r²SCAN", "program": "dft", "known_error": "On alloys and other crystals with few anions or none in our tests, it missed measured formation enthalpies by 0.05 eV per atom and volumes by 1.5% on average. Its competing phases and elements may have used any of our builds. Put on one zero, their energies agreed within 0.13 meV per atom in nine of ten, but about one magnetic run in fifty ended in another state."}, "notes": ["A learned potential took the relaxation's first steps, and DFT finished it. No distortion of lower symmetry was looked for, except any that an order of spins or orbitals brings, so the crystal may be unstable against one.", "The values with spin–orbit coupling rest on a further run, with no atom moved. All the others leave it out.", "The hull is built from a list of measured and predicted phases of these elements, in the same method. Most of those were relaxed by a learned potential and then loosely by DFT, which in a few left the potential's cell as it was.", "In our tests the cohesive energies of 22 transition metals missed by 0.4 eV per atom on average, and a compound carries its elements' errors in proportion.", "The states at the Fermi level are averaged over about 0.1 eV.", "A label such as Zn1 counts that element's sites, in the structure's order.", "The formation energy is relative to hcp Hf, fcc Ag and hcp Zn.", "Our list of phases has no other structure of this formula, so none was compared."], "structure": {"cell": {"a": 5.156, "b": 12.163, "c": 6.678, "beta": 112.84}, "sites": [["Hf", "2a", 0, 0, 0], ["Ag", "2d", 0, 0.5, 0.5], ["Zn", "2c", 0, 0, 0.5], ["Zn", "4e", 0.25, 0.25, 0], ["Zn", "8j", 0.1118, 0.3936, 0.2083], ["Zn", "8j", 0.1684, 0.1774, 0.3479]], "relaxed_in": "r²SCAN", "before_relaxation": {"source": "a calculated one from the Alexandria database", "space_group": "C2/m", "cell": {"a": 5.249, "b": 12.349, "c": 6.749, "beta": 112.87}, "sites": [["Hf", "2a", 0, 0, 0], ["Ag", "2d", 0, 0.5, 0.5], ["Zn", "2c", 0, 0, 0.5], ["Zn", "4e", 0.25, 0.25, 0], ["Zn", "8j", 0.1128, 0.3937, 0.2078], ["Zn", "8j", 0.1711, 0.177, 0.3481]]}}, "values": {"formation_energy_eV_per_atom": -0.086, "energy_above_hull_meV_per_atom": 31, "cohesive_energy_eV_per_atom": 2.04, "band_gap_eV": 0.0, "states_at_fermi_level_per_eV_per_atom": 0.2, "unenhanced_sommerfeld_coefficient_mJ_per_K2_per_mol_of_atoms": 0.48, "density_g_per_cm3": 8.65, "volume_Å3_per_atom": 14.84, "magnetic_order": "none", "formation_energy_with_spin_orbit_eV_per_atom": -0.085, "band_gap_with_spin_orbit_eV": 0.0, "states_at_fermi_level_with_spin_orbit_per_eV_per_atom": 0.2, "dimensions_of_bonding": 3, "is_polar": false, "nearest_neighbours_Å": {"Zn–Zn": 2.5, "Ag–Zn": 2.58, "Hf–Zn": 3.04}, "neighbours": {"Hf": "18 Zn at 3.04 to 3.34 Å and 2 Ag at 3.33 Å", "Ag": "10 Zn (6 at 2.58 and 4 at 2.70 Å) and 2 Hf at 3.33 Å [icosahedron]", "Zn1": "8 Zn (4 at 2.54 and 4 at 2.67 Å), 2 Ag at 2.58 Å and 2 Hf at 3.34 Å [icosahedron]", "Zn2": "10 Zn at 2.50 to 2.67 Å and 2 Hf at 3.30 Å [icosahedron]", "Zn3": "9 Zn at 2.50 to 2.92 Å, 1 Ag at 2.58 Å and 2 Hf at 3.13 and 3.19 Å", "Zn4": "12 Zn at 2.57 to 3.23 Å, 1 Ag at 2.70 Å and 1 Hf at 3.04 Å"}, "lowest_mixture_of_other_formulas": [{"formula": "Hf5Zn39", "space_group": "C2/m", "share_of_atoms": 0.677, "formation_energy_eV_per_atom": -0.155, "structure_is_by_analogy": true}, {"formula": "AgZn5", "space_group": "P-62m", "share_of_atoms": 0.185, "formation_energy_eV_per_atom": -0.032, "structure_is_from": "OQMD"}, {"formula": "AgZn2", "space_group": "Fd-3m", "share_of_atoms": 0.139, "formation_energy_eV_per_atom": -0.048, "structure_is_by_analogy": true}], "energy_above_that_mixture_meV_per_atom": 31}, "notes_on_the_results": {"notes": ["No lower state came from starting with parallel or opposed spins."]}, "run_times": {"relaxation_and_ground_state": ["The learned potential PET-MAD, first guess at the structure, which DFT may not use (13 atoms): 5 s on 4 vCPUs (AMD EPYC).", "r²SCAN single point, 2 runs (13 atoms): 26 s (48 k-points, spin-polarised) and 26 s (192 k-points, light settings) on 4 vCPUs (Intel Xeon).", "r²SCAN single point, 8 runs: from 6 s (13 atoms, 192 k-points, spin-polarised, light settings) to 56 s (26 atoms, 96 k-points, spin-polarised, light settings) on 16 vCPUs, summing to 3.7 min.", "r²SCAN relaxation (13 atoms, 240 k-points, 5 steps): 28 s on 16 vCPUs (Intel Xeon).", "r²SCAN single point with band energies (13 atoms, 240 k-points, bands at 338 k-points): 25 s on 16 vCPUs (Intel Xeon).", "r²SCAN single point with density of states (13 atoms, 108 k-points, 864-point k-mesh for the density of states): 20 s on 16 vCPUs (Intel Xeon).", "r²SCAN+SOC single point with density of states (13 atoms, 108 k-points, 864-point k-mesh for the density of states): 33 s on 16 vCPUs (AMD EPYC).", "Together these used 92 vCPU-minutes."]}}